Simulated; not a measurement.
{"formula": "BaZnSbF", "space_group": "P4/nmm", "property": "Mössbauer parameters", "of": {"nucleus": "121Sb"}, "method": {"name": "r²SCAN", "program": "dft", "known_error": "In our tests its isomer shifts missed 16 measured ones by 0.5 mm/s on average, and its quadrupole couplings missed 83 measured ones of various elements, three of them Sb's, by 10% in the median."}, "notes": ["The parameters are for atoms at rest. The coupling is eQVzz, for a tabulated quadrupole moment Q of −543 mb (Stone, IAEA, INDC(NDS)-0833, 2021).", "The isomer shift is against InSb, from the density at the nucleus by a straight line that is fitted to measured shifts. In our tests that line put InSb itself at +0.47 mm/s, and not at zero. How well it ranks similar crystals hasn't been tested.", "Spin–orbit coupling is left out, which can move the gradients at and beside Sb. In our tests it moved some heavy elements' by next to nothing, and Bi's in Bi₂Se₃ by over half."], "caution": "Some of these results are doubtful; see the notes after them.", "structure": {"origin_choice": 2, "cell": {"a": 4.446, "c": 9.798}, "sites": [["Ba", "2c", 0.25, 0.25, 0.351], ["Zn", "2a", 0.75, 0.25, 0], ["Sb", "2c", 0.25, 0.25, 0.8351], ["F", "2b", 0.75, 0.25, 0.5]], "relaxed_in": "r²SCAN", "starting_structure": "a measured one from the Crystallography Open Database"}, "values": {"sites": {"Sb": {"isomer_shift_mm_per_s": 0.94, "quadrupole_coupling_mm_per_s": 1.63, "Vzz_1e21_V_per_m2": -3.71, "asymmetry": 0, "Vzz_axis": "along c"}}}, "ground_state": {"method": "r²SCAN", "program": "dft", "energy_above_hull_meV_per_atom": 0, "magnetic_order": "none"}, "notes_on_the_results": {"notes": ["At Sb, a coarser mesh of k-points changes the quadrupole coupling by 0.09 mm/s.", "By Löwdin's projections, Sb's valence shell holds 1.67 s and 4.39 p electrons, of which the p orbital along the axis of Vzz holds 1.50 electrons, and the two across it 1.44 each on average. These counts move charge from anions to cations, so they compare only between sites with like neighbours, and to about 0.03 electron. So small an imbalance says little about the gradient. In a few test crystals an s electron was worth about −19 mm/s of shift, and a p electron +1.", "The remaining notes are on the crystal's structure and ground state.", "The ground state's bands, in r²SCAN, touch or overlap only slightly, and that functional can close a real gap."]}, "run_times": {"this_property": ["r²SCAN single point with electric field gradients (8 atoms, 1,944 k-points): 19 s on 16 vCPUs (AMD EPYC).", "r²SCAN single point with electric field gradients (8 atoms, 968 k-points): 25 s on 4 vCPUs (Intel Xeon).", "r²SCAN single point (8 atoms, 486 k-points): 11 s on 4 vCPUs (AMD EPYC).", "Together these used 7.5 vCPU-minutes."]}}